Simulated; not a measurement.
{"formula": "(NH4)2V(NH3)Cl5", "space_group": "Pnma", "property": "relaxed structure and formation energy", "method": {"name": "r²SCAN+U+rVV10 (U = 1 eV on V)", "program": "dft", "known_error": "On molecular and organic crystals with hydrogen in our tests, none with a Hubbard U, it put 14 formation energies 0.1 eV per atom below their measured enthalpies, and made volumes 5% too small, on average. Its competing phases and elements may have used any of our builds. Put on one zero, their energies agreed within 0.13 meV per atom in nine of ten, but about one magnetic run in fifty ended in another state."}, "notes": ["The hull is built from a list of measured and predicted phases of these elements, in the same method. Most of those were relaxed by a learned potential and then loosely by DFT, which in a few left the potential's cell as it was.", "The energies of the metals with a U, and of O₂, F₂ and Cl₂, each have a shift that is fitted to measured formation enthalpies.", "The formation energy leaves out zero-point energy, which matters with so much hydrogen, and in our tests those of compounds rich in N–H bonds lay 0.06 to 0.19 eV per atom below their measured enthalpies.", "A label such as N1 counts that element's sites, in the structure's order.", "Our list of phases has no other structure of this formula, so none was compared.", "In our tests on oxides, the gap in r²SCAN with a U missed measured ones by 0.5 eV on average, and was about as often too wide as too narrow.", "r²SCAN+U+rVV10 can choose the wrong magnetic order, or give one to a crystal that really has none."], "caution": "Some of these results are doubtful; see the notes after them.", "structure": {"cell": {"a": 13.33, "b": 10.597, "c": 6.709}, "sites": [["V", "4c", 0.1098, 0.25, 0.1875], ["N", "4c", 0.4893, 0.25, 0.5169], ["N", "8d", 0.1376, 0.5029, 0.6645], ["H", "4c", 0.4213, 0.25, 0.4468], ["H", "8d", 0.0118, 0.6726, 0.1069], ["H", "8d", 0.0647, 0.5121, 0.7123], ["H", "8d", 0.1376, 0.5001, 0.5107], ["H", "8d", 0.1684, 0.0788, 0.7213], ["H", "8d", 0.1784, 0.5791, 0.7131], ["Cl", "4c", -0.001, 0.25, 0.459], ["Cl", "4c", 0.2148, 0.25, 0.9023], ["Cl", "4c", 0.254, 0.25, 0.3934], ["Cl", "8d", 0.1062, 0.0199, 0.1837]], "relaxed_in": "r²SCAN+U+rVV10 (U = 1 eV on V)", "before_relaxation": {"source": "a calculated one from the Materials Project", "space_group": "Pnma", "cell": {"a": 13.789, "b": 10.701, "c": 6.968}, "sites": [["V", "4c", 0.1118, 0.25, 0.1878], ["N", "4c", 0.4936, 0.25, 0.5081], ["N", "8d", 0.1503, 0.5033, 0.6536], ["H", "4c", 0.4268, 0.25, 0.4431], ["H", "8d", 0.0046, 0.6727, 0.0948], ["H", "8d", 0.0944, 0.5258, 0.7443], ["H", "8d", 0.1291, 0.5186, 0.5124], ["H", "8d", 0.169, 0.0898, 0.6709], ["H", "8d", 0.21, 0.5579, 0.6856], ["Cl", "4c", 0.0019, 0.25, 0.449], ["Cl", "4c", 0.2141, 0.25, 0.9114], ["Cl", "4c", 0.2508, 0.25, 0.3948], ["Cl", "8d", 0.1053, 0.0237, 0.1807]]}}, "values": {"formation_energy_eV_per_atom": -0.833, "energy_above_hull_meV_per_atom": 0, "band_gap_eV": 1.59, "gap_is_direct": true, "least_direct_gap_eV": 1.59, "density_g_per_cm3": 1.97, "volume_Å3_per_atom": 11.85, "magnetic_order": "antiferromagnetic", "kind_of_order_is_decided_in_this_method": true, "net_moment_μB_per_formula_unit": 0.0, "dimensions_of_bonding": 0, "is_polar": false, "nearest_neighbours_Å": {"N–H": 1.02, "V–N": 2.11, "H–Cl": 2.24, "V–Cl": 2.34}, "neighbours": {"V": "1 N at 2.11 Å and 5 Cl (1 at 2.34, 2 at 2.37 and 2 at 2.44 Å) [VNCl₅ octahedron, angles 86 to 93°]", "N1": "3 H at 1.02 Å and 1 V at 2.11 Å", "N2": "4 H at 1.03 Å", "H1, H2, H3, H5 and H6": "1 N at 1.02 to 1.03 Å, facing 1 Cl at 2.26 to 2.45 Å (N–H···Cl 143 to 176°)", "H4": "1 N at 1.03 Å, facing 1 Cl at 2.24 Å (N–H···Cl 169°)", "Cl1": "1 V at 2.34 Å", "Cl2": "2 H at 2.27 Å (bonded to other atoms) and 1 V at 2.37 Å", "Cl3 and Cl4": "1 H at 2.24 to 2.26 Å (bonded to another atom) and 1 V at 2.37 to 2.44 Å"}, "lowest_mixture_of_other_formulas": [{"formula": "NH4Cl", "space_group": "P-43m", "share_of_atoms": 0.6, "formation_energy_eV_per_atom": -0.687, "structure_is_from": "the Materials Project"}, {"formula": "NH4VCl3", "space_group": "P6_3", "share_of_atoms": 0.338, "formation_energy_eV_per_atom": -1.002, "structure_is_from": "our own calculations"}, {"formula": "VCl3", "space_group": "P-1", "share_of_atoms": 0.05, "formation_energy_eV_per_atom": -1.498, "structure_is_from": "the Materials Project"}, {"formula": "N2", "share_of_atoms": 0.013}], "energy_above_that_mixture_meV_per_atom": -7}, "notes_on_the_results": {"notes": ["DFT reaches this structure both by itself and after a learned potential has taken the relaxation's first steps. No distortion of lower symmetry was looked for, except any that an order of spins or orbitals brings, so the crystal may be unstable against one.", "The lowest orders that were compared lie within 1 meV per magnetic atom of each other, so in this method the crystal would order only below about 10 K, if at all, unless other pairs of spins couple more strongly.", "The strongest bonds, judged by their lengths, form separate VNH₃Cl₅ and NH₄ groups, and the shortest contact between those is H–Cl at 2.24 Å. Between atoms other than H it is N–Cl at 3.24 Å.", "The formation energy is relative to V's fitted energy, N₂ molecules, H₂ molecules and Cl₂'s fitted energy.", "Occupations of the d shells' natural orbitals, out of 1 for each spin, with U = 1 eV on V: V, majority 0.99 × 2, 0.34, 0.24, 0.13 and minority 0.25, 0.22, 0.08, 0.07, 0.05.", "The electrons with a U may settle in several states, and this is the lowest that a search found in this cell.", "The band gap is direct, at the zone-boundary point k = (0, 0.5, 0). Here k is in the reciprocal axes of the conventional cell."]}, "run_times": {"relaxation_and_ground_state": ["The learned potential PET-OMat, first guess at the structure, which DFT may not use (80 atoms): 15 s on 4 vCPUs (Intel Xeon).", "r²SCAN+U+rVV10 single point, 23 runs: from 11 s (80 atoms, 12 k-points, light settings) to 64 s (160 atoms, 8 k-points, spin-polarised, light settings) on 16 vCPUs (Intel Xeon), summing to 12 min.", "r²SCAN+U+rVV10 search for the lowest filling of the orbitals, 3 runs (80 atoms, 4 k-points, spin-polarised, light settings): 49 s to 19 min each on 16 vCPUs (Intel Xeon), summing to 26 min.", "r²SCAN+U+rVV10 relaxation, 4 runs (80 atoms, spin-polarised): from 53 s to 2.1 min (both of those: 54 k-points, 2 steps) on 16 vCPUs (Intel Xeon), summing to 5.8 min.", "r²SCAN+U+rVV10 single point with band energies, 2 runs (80 atoms, 54 k-points, spin-polarised): 2.1 min (bands at 13 k-points) and 3.1 min (bands at 40 k-points) on 16 vCPUs (Intel Xeon).", "Together these used 13 vCPU-hours."]}}